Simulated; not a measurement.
{"formula": "LaRh2Sb2", "space_group": "P4/nmm", "property": "magnetic ground state among collinear orders", "method": {"name": "r²SCAN", "program": "dft", "known_error": "On metals with no moment on V to Ni or in an f shell in our tests, it told rightly whether a magnet has a net moment or is an antiferromagnet in 4 of 7, gave moments to 7 of 18 that have no magnetic order, and made weak magnets' moments several times too large. Its competing phases and elements may have used any of our builds. Put on one zero, their energies agreed within 0.13 meV per atom in nine of ten, but about one magnetic run in fifty ended in another state."}, "notes": ["The moments are spins alone, and a site's is that within a sphere whose radius is about 0.4 of its atom's shortest bond.", "A label such as Rh1 counts that element's sites, in the structure's order.", "The values with spin–orbit coupling rest on a further run, with no atom moved and the spins started along c. All the others leave it out.", "The magnetic orders were compared without spin–orbit coupling, which is strong on Rh, and can change which is lowest."], "caution": "Some of these results are doubtful; see the notes after them.", "structure": {"origin_choice": 2, "cell": {"a": 4.568, "c": 10.447}, "sites": [["La", "2c", 0.25, 0.25, 0.2473], ["Rh", "2a", 0.75, 0.25, 0], ["Rh", "2c", 0.25, 0.25, 0.6207], ["Sb", "2b", 0.75, 0.25, 0.5], ["Sb", "2c", 0.25, 0.25, 0.8692]], "relaxed_in": "r²SCAN", "starting_structure": "a calculated one, made by putting other elements into a structure from the Materials Project or the Crystallography Open Database and relaxing it with the learned potential PET-OMat"}, "values": {"magnetic_order": "antiferromagnetic", "kind_of_order_is_decided_in_this_method": false, "net_moment_μB_per_formula_unit": 0.0, "site_moments_μB": {"Rh1": [0.4, -0.4]}, "with_spin_orbit": {"sizes_of_spin_moments_μB": {"Rh": {"from": 0.0, "to": 0.4}}}, "without_it_on_the_same_k_points": {"sizes_of_spin_moments_μB": {"Rh": {"from": 0.0, "to": 0.41}}}, "list_of_orders": [{"order": "the ground state's order (spins opposed in none of the Rh1–Rh1 pairs at 3.22 Å and all at 10.48 Å)", "energy_meV_per_magnetic_atom": -1.0}, {"order": "parallel spins", "energy_meV_per_magnetic_atom": 0}, {"order": "spins opposed in 1/4 of the Rh1–Rh1 pairs at 3.22 Å and none at 10.48 Å (0.2 μB on Rh)", "energy_meV_per_magnetic_atom": 15.1}, {"order": "spins opposed in half of the Rh1–Rh1 pairs at 3.22 Å and all at 10.48 Å (0.2 μB on Rh)", "energy_meV_per_magnetic_atom": 15.6}]}, "ground_state": {"method": "r²SCAN", "program": "dft", "energy_above_hull_meV_per_atom": 0}, "notes_on_the_results": {"notes": ["By their coarse meshes of k-points, the list's energies can be several meV off.", "The magnetic order is undecided, since the lowest states are too close to rank with confidence. One of them has a net moment of 0.4 μB per formula unit, and the values are for another. Spins are parallel out to 10.21 Å, and opposed in all of the Rh1–Rh1 pairs at 10.45 Å and in all at 10.93 Å. The spins form alternating (001) layers, 10.4 Å apart. DFT often gives a metal weak moments that the real one lacks, so this one's may not be real.", "This is the lowest state found from ten collinear starts. The list's distances and energies, per magnetic atom, are from rougher runs with fewer k-points, on the structure relaxed from parallel spins. With the two compared states relaxed and with the full k-points, this state lies 0.5 meV per magnetic atom below parallel spins. The list leaves out further states, from +16.4 up. The atoms that count as magnetic here are half of the Rh."]}}